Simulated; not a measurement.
{"formula": "KNaNpCl6", "space_group": "P-31c", "property": "Mössbauer parameters", "of": {"nucleus": "237Np"}, "method": {"name": "r²SCAN", "program": "dft", "known_error": "In our tests its isomer shifts missed 6 measured ones by 6 mm/s on average, of a range of 92."}, "notes": ["The parameters are for atoms at rest. They are calculated with harder PAW data than usual. Velocities are for the γ ray of 59.54 keV. They are calculated without the U, on the structure and in the magnetic order that r²SCAN+U gave. The coupling is eQVzz, for the ground level's tabulated quadrupole moment Q of +3886 mb (Stone, IAEA, INDC(NDS)-0833, 2021).", "The isomer shift is against NpAl₂, from the density at the nucleus by a straight line that is fitted to the measured shifts of 6 sites. So few sites, of which only one is in a metal, make the known error itself unsure. The one of Np(VI) was missed by 16 mm/s when it was left out of the fit. We haven't compared this nucleus's calculated couplings with measured ones.", "Spin–orbit coupling is left out, which can move the gradients at and beside Np. In our tests it moved some heavy elements' by next to nothing, and Bi's in Bi₂Se₃ by over half.", "The gradients are those of the magnetic state, whose order, uneven filling of the orbitals or slight distortion can give a site a gradient or an asymmetry that the structure's symmetry forbids.", "The remaining notes are on the crystal's structure and ground state.", "The ground state's moments on neptunium are the spins alone, without the orbital moments that spin–orbit coupling brings. The real moments on neptunium, and their order, may be quite different, or they may vanish.", "With spin–orbit coupling a gap in r²SCAN+U is usually too narrow, so it needn't be nearer the real one than the gap without.", "r²SCAN+U can choose the wrong magnetic order, or give one to a crystal that really has none."], "caution": "The crystal's structure or ground state is in some doubt; see the notes after the results.", "values": {"sites": {"Np": {"isomer_shift_mm_per_s": -5, "quadrupole_coupling_mm_per_s": null}}}, "structure": {"cell": {"a": 7.064, "c": 13.32}, "sites": [["K", "2b", 0, 0, 0], ["Na", "2c", "1/3", "2/3", 0.25], ["Np", "2d", "2/3", "1/3", 0.25], ["Cl", "12i", 0.0193, 0.3722, 0.6377]], "relaxed_in": "r²SCAN+U (U = 1 eV on Np)", "starting_structure": "a calculated one from the Alexandria database"}, "ground_state": {"method": "r²SCAN+U", "program": "dft", "energy_above_hull_meV_per_atom": 0, "magnetic_order": "ferromagnetic", "kind_of_order_is_decided_in_this_method": false}, "notes_on_the_results": {"notes": ["At Np the calculation gives a quadrupole coupling eQVzz of +3.51 mm/s, from Vzz = +1.79 along c and η = 0, with Vzz in 10²¹ V/m².", "No quadrupole coupling is given as a value, since the f shell may be partly filled, and this calculation can't be relied on for which of its orbitals are filled.", "No hyperfine field is given, since at Np it usually comes mostly from the 5f electrons' orbital moment, which needs spin–orbit coupling.", "The remaining notes are on the crystal's structure and ground state.", "The magnetic order is undecided, since the lowest states are too close to rank with confidence. The spins lie 7.1 Å or more apart and hardly couple, so they would be paramagnetic at all but the lowest temperatures.", "The electrons with a U may settle in several states, and this is the lowest that a search found in this cell."]}, "run_times": {"this_property": ["r²SCAN single point (18 atoms, 32 k-points, spin-polarised): 63 s on 4 vCPUs (Intel Xeon).", "r²SCAN single point (18 atoms, 75 k-points, spin-polarised): 30 s on 16 vCPUs (Intel Xeon).", "r²SCAN single point with electric field gradients (18 atoms, 75 k-points, spin-polarised, 800 eV cutoff): 1.9 min on 16 vCPUs (Intel Xeon).", "Together these used 42 vCPU-minutes."]}}